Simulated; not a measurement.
{"formula": "ScHfMn4", "space_group": "F-43m", "property": "electric field gradients and quadrupole couplings", "method": {"name": "r²SCAN", "program": "dft", "known_error": "In our tests on 74 crystals, none a known magnet or with a U, 83 quadrupole couplings lay typically 10% from the measured ones, but small ones can be far off, and in four salts with nearly degenerate d orbitals Fe's Mössbauer splittings were mostly 1.6 to 3 times too large."}, "notes": ["The gradients are for atoms at rest. Vzz is the tensor's principal value of largest size. A coupling is the size of eQVzz/h, for the isotope's tabulated quadrupole moment Q (Stone, IAEA, INDC(NDS)-0833, 2021).", "Spin–orbit coupling is left out, which can move the gradients at and beside Hf. In our tests it moved some heavy elements' by next to nothing, and Bi's in Bi₂Se₃ by over half.", "The gradients are those of the magnetic state, whose order, uneven filling of the orbitals or slight distortion can give a site a gradient or an asymmetry that the structure's symmetry forbids. Where it makes a site's atoms differ, the largest is given. An NQR line leaves out the hyperfine field of that order, which would split it.", "The remaining notes are on the crystal's structure and ground state.", "r²SCAN can give a metal moments that are too large, or that the real one lacks, and can choose the wrong order.", "r²SCAN's large moments on Mn made several metals' volumes over 5% too large in our tests."], "caution": "Some of these results are doubtful; see the notes after them.", "values": {"sites": {"Sc": {"Vzz_1e21_V_per_m2": -0.8, "asymmetry": 0.0, "isotope": "45Sc", "quadrupole_coupling_size_MHz": 4.24, "highest_NQR_line_MHz": 0.908}, "Hf": {"Vzz_1e21_V_per_m2": -5.88, "asymmetry": 0.0, "isotope": "177Hf", "quadrupole_coupling_size_MHz": 479, "highest_NQR_line_MHz": 103}, "Mn": {"Vzz_1e21_V_per_m2": 0.83, "asymmetry": 0.61, "Vzz_axis": "along ⟨110⟩", "isotope": "55Mn", "quadrupole_coupling_size_MHz": 6.65, "highest_NQR_line_MHz": 1.88}}}, "structure": {"cell": {"a": 7.271}, "sites": [["Sc", "4a", 0, 0, 0], ["Hf", "4c", 0.25, 0.25, 0.25], ["Mn", "16e", 0.6249, 0.6249, 0.6249]], "relaxed_in": "r²SCAN", "starting_structure": "a calculated one from the Alexandria database"}, "ground_state": {"method": "r²SCAN", "program": "dft", "energy_above_hull_meV_per_atom": 38, "magnetic_order": "antiferromagnetic"}, "notes_on_the_results": {"notes": ["By Löwdin's projections, Mn's d orbitals hold 5.70 electrons, and dxy + dx²−y² − (dxz + dyz)/2 − dz² is +0.04, with z along the axis of Vzz. These counts move charge from anions to cations, so they compare only between sites with like neighbours, and to about 0.03 electron. A positive imbalance makes Vzz more positive, but uneven p orbitals, which aren't counted, often outweigh it.", "At Sc and Hf, a coarser mesh of k-points may change the gradient by up to a quarter, or by 0.04 × 10²¹ V/m² where it is small.", "The remaining notes are on the crystal's structure and ground state.", "In its magnetic order, a distortion strains the crystal by up to 2.7%, which is averaged out in the structure that is given."]}, "run_times": {"this_property": ["r²SCAN single point with electric field gradients, 2 runs (6 atoms, spin-polarised): 72 s (2,000 k-points) and 1.9 min (16×16×16 k-mesh) on 16 vCPUs (AMD EPYC).", "r²SCAN single point (6 atoms, 1,024 k-points, spin-polarised): 44 s on 16 vCPUs (AMD EPYC).", "Together these used 62 vCPU-minutes."]}}